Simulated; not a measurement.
{"material": "A free film of monoclinic (P2₁/c) ZrO2 with (-111) faces, 6 layers of cations thick, at its crystal's own lattice, bare, doped with 1 × (1 Mg for Zr and 1 O vacancy) in the cell", "series": ["A free film of monoclinic (P2₁/c) ZrO2 with (-111) faces, 6 layers of cations thick, at its crystal's own lattice, bare, doped with 1 × (a dopant's neutral group) in the cell. What changes is the dopant.", "A free film of a compound in the phase monoclinic (P2₁/c) with (-111) faces, 6 layers of cations thick, at its crystal's own lattice, bare, doped with 1 × (1 Mg for the host's cation and 1 O vacancy) in the cell. What changes is the compound.", "A free film of ZrO2, 6 layers of cations thick, with 4 in each, at its crystal's own lattice, doped with 1 × (1 Mg for Zr and 1 O vacancy) in the cell. What changes is the phase and its face."], "method": "Plane-wave PAW DFT in VASP 6.6.1, with static nuclei and a 600 eV cutoff, on a neutral periodic film of Zr23MgO47 with 14 Å of vacuum and a dipole correction. It was cut from the crystal's r²SCAN+rVV10 structure (indexed on a cell of 5.130, 5.234 and 5.291 Å at 90.0°, 99.1° and 90.0°), with a face of 6.760 × 7.328 Å at 63.6°. Energies are on a 1×2 k-mesh that is shifted off Γ. Levels are on a 2×2 one with Γ, which can miss a band's edge, and so are HSE06's energies, as differences from r²SCAN+rVV10's. One-shot HSE06 is HSE06's energy and levels on r²SCAN+rVV10's orbitals, without self-consistency. There is no vibrational energy, substrate or electrode. The cell has 24 cation sites, 4 in each layer, so the dopants aren't dilute. At each depth the learned potential PET-MAD, with an electrostatic term of ours, searched their sites and surroundings, from the undoped film's r²SCAN+rVV10 structure. The dopants stay in the named layers of cations, or for an anion beside them, and anything that only balances their charge may lie about a layer further. The middle is only 2 layers under a face's, so it isn't the bulk. It is both central layers, which dopants may share, so the sign of the vacuum's step there can depend on which the search took. r²SCAN+rVV10 relaxed the lowest few, with every atom free and steps from PET-MAD, and the other functionals' values are single points on the lowest that keeps the phase, or failing that the lowest. For the solution energy the undoped film takes up 1 cation of rock-salt MgO and gives off 1 cation of monoclinic ZrO2. By our own mark, a doped film keeps its phase if the bonds of the half of its cations that lie furthest from the dopants are, as vectors, within 0.16 Å of the undoped film's on average.", "known_errors": ["r²SCAN+rVV10's segregation energies, against 4 estimated from annealed surfaces (Y in ZrO2 and Al2O3, Ca in MgO and Mg in Al2O3): 143% off on average (our mark is 50%), and 3 are too large in size; 4 of 4 have the right sign. This missed our marks. Their trends across dopants, and the solution energies, are unchecked.", "The crystals' ionisation energies in HSE06, one-shot or self-consistent, against 9 from photoemission on oxides and GaN: 7% off on average (our mark is 10%), and 3 are too large in size; the changes between them are 71% off (mark 50%), and 24 of 27 go the right way. This missed our marks.", "A search with twice the effort, from another seed, found a lower form, by over 0.05 eV a cell, in 3 of 35 of the dopants' depths that keep their phase. The largest gain was 1.05 eV a cell, or 70% of their mean solution energy.", "In PBEsol, Quantum ESPRESSO's energies for each area differ from VASP's by 1.1% on average, in 82 of our bare films.", "On average over the 319 of our bare ZrO2 films that had both, one-shot HSE06 differs from self-consistent HSE06 by 0.2% in the energy for each area, +0.05 eV (+0.6%) in the ionisation energy and +0.12 eV (+2.4%) in the gap.", "A dopant's own empty level may be further off. One-shot gaps are wider than self-consistent ones by 10% in TiO2, 32% in CeO2, and within 5% of them in our other compounds that had both.", "A doped film often has several nearly tied forms, and which is lowest can change the vacuum's step by 1 eV, or as much as its whole size."], "doubts": ["Some of these results are doubtful; see the notes after them."], "thickness_at_the_crystal's_density_nm": 1.9, "segregation_energy_eV_per_Mg": {"about": "The film's energy with the dopants there, over that with them in its middle.", "in the top layer": {"r²SCAN+rVV10": -1.708, "r²SCAN": -1.61, "PBEsol": -1.58, "LDA": -1.729, "one-shot HSE06": -1.613, "methods_agree_on_the_sign": "yes"}, "in the second layer": {"r²SCAN+rVV10": -0.74, "r²SCAN": -0.659, "PBEsol": -0.67, "LDA": -0.81, "one-shot HSE06": -0.683, "methods_agree_on_the_sign": "yes"}}, "about_the_edges": "Against the vacuum beside each face. The film's own edges are its last filled and first empty levels, wherever in the film they lie.", "the_undoped_film's_own_edges_eV": {"r²SCAN+rVV10": {"top": {"ionisation_energy": 6.85, "electron_affinity": 2.96}, "bottom": {"ionisation_energy": 6.85, "electron_affinity": 2.95}, "gap": 3.89}, "one-shot HSE06": {"top": {"ionisation_energy": 7.6, "electron_affinity": 2.52}, "bottom": {"ionisation_energy": 7.59, "electron_affinity": 2.52}, "gap": 5.08}}, "about_the_sites": "Coordinations are Hoppe's effective ones, with their weighted bond lengths, and charges are Bader's. A vacancy's place is the undoped film's O site that is left over when the others are paired with the doped film's anions. Those often move so that two or more sites share the vacancy, and another of them, a few Å away, could then as well have been given.", "with_the_dopants": {"in the top layer": {"search": "PET-MAD relaxed 575 starts, of which 0 left the phase, and r²SCAN+rVV10 relaxed 1. Of PET-MAD's starts, 3 came from the forms that like dopants or hosts take.", "r²SCAN+rVV10_change_in_the_bonds_far_from_them_A": 0.01, "that_change_in_each_layer_from_the_top_A": [0.45, 0.1, 0.04, 0.02, 0.01, 0.01], "solution_energy_eV_per_Mg": {"r²SCAN+rVV10": 0.391, "r²SCAN": 0.366, "PBEsol": 0.298, "LDA": 0.35, "one-shot HSE06": 0.286, "methods_agree_on_the_sign": "yes"}, "change_from_the_undoped_film_in_the_top's_vacuum_over_the_bottom's_eV": {"r²SCAN+rVV10": -0.24, "r²SCAN": -0.24, "PBEsol": -0.24, "LDA": -0.24}, "the_film's_own_edges_eV": {"r²SCAN+rVV10": {"top": {"ionisation_energy": 6.6, "electron_affinity": 2.7}, "bottom": {"ionisation_energy": 6.85, "electron_affinity": 2.94}, "gap": 3.91}, "one-shot HSE06": {"top": {"ionisation_energy": 7.35, "electron_affinity": 2.26}, "bottom": {"ionisation_energy": 7.59, "electron_affinity": 2.5}, "gap": 5.1}}, "r²SCAN+rVV10_sites": [{"what": "Mg", "depth_under_the_top_layer_A": -0.08, "coordination": 3.9, "bond_A": 2.03, "bader_charge_e": 1.7}, {"what": "O vacancy", "depth_under_the_top_layer_A": -1.33, "distances_to_those_before_A": [2.39]}]}, "in the second layer": {"search": "PET-MAD relaxed 608 starts, of which 0 left the phase, and r²SCAN+rVV10 relaxed 6. Of PET-MAD's starts, 9 came from the forms that like dopants or hosts take. The others ended +0.04, +0.41, +0.41, +0.49 and +0.56 eV from this one.", "r²SCAN+rVV10_change_in_the_bonds_far_from_them_A": 0.05, "that_change_in_each_layer_from_the_top_A": [0.81, 0.34, 0.15, 0.08, 0.04, 0.03], "solution_energy_eV_per_Mg": {"r²SCAN+rVV10": 1.359, "r²SCAN": 1.317, "PBEsol": 1.208, "LDA": 1.27, "one-shot HSE06": 1.216, "methods_agree_on_the_sign": "yes"}, "change_from_the_undoped_film_in_the_top's_vacuum_over_the_bottom's_eV": {"r²SCAN+rVV10": -0.65, "r²SCAN": -0.66, "PBEsol": -0.61, "LDA": -0.61}, "the_film's_own_edges_eV": {"r²SCAN+rVV10": {"top": {"ionisation_energy": 6.19, "electron_affinity": 2.29}, "bottom": {"ionisation_energy": 6.84, "electron_affinity": 2.94}, "gap": 3.91}, "one-shot HSE06": {"top": {"ionisation_energy": 6.94, "electron_affinity": 1.83}, "bottom": {"ionisation_energy": 7.59, "electron_affinity": 2.48}, "gap": 5.11}}, "r²SCAN+rVV10_sites": [{"what": "Mg", "depth_under_the_top_layer_A": 2.76, "coordination": 6.1, "bond_A": 2.172, "bader_charge_e": 1.72}, {"what": "O vacancy", "depth_under_the_top_layer_A": -0.57, "distances_to_those_before_A": [4.68]}]}, "in the middle": {"search": "PET-MAD relaxed 577 starts, of which 4 left the phase, and r²SCAN+rVV10 relaxed 3. Of PET-MAD's starts, 5 came from the forms that like dopants or hosts take. The others ended +0.02 and +0.11 eV from this one.", "r²SCAN+rVV10_change_in_the_bonds_far_from_them_A": 0.05, "that_change_in_each_layer_from_the_top_A": [0.09, 0.15, 0.43, 0.06, 0.03, 0.02], "solution_energy_eV_per_Mg": {"r²SCAN+rVV10": 2.099, "r²SCAN": 1.976, "PBEsol": 1.879, "LDA": 2.08, "one-shot HSE06": 1.899, "methods_agree_on_the_sign": "yes"}, "change_from_the_undoped_film_in_the_top's_vacuum_over_the_bottom's_eV": {"r²SCAN+rVV10": -0.14, "r²SCAN": -0.14, "PBEsol": -0.13, "LDA": -0.13}, "the_film's_own_edges_eV": {"r²SCAN+rVV10": {"top": {"ionisation_energy": 6.71, "electron_affinity": 3.11}, "bottom": {"ionisation_energy": 6.85, "electron_affinity": 3.26}, "gap": 3.59}, "one-shot HSE06": {"top": {"ionisation_energy": 7.46, "electron_affinity": 2.66}, "bottom": {"ionisation_energy": 7.6, "electron_affinity": 2.8}, "gap": 4.8}}, "r²SCAN+rVV10_sites": [{"what": "Mg", "depth_under_the_top_layer_A": 6.48, "coordination": 5.8, "bond_A": 2.13, "bader_charge_e": 1.7}, {"what": "O vacancy", "depth_under_the_top_layer_A": 6.07, "distances_to_those_before_A": [2.23]}]}}, "r²SCAN+rVV10_structure_with_the_dopants_in_the_top_layer": {"cell_A": [[6.76, 0.0, 0.0], [3.255, 6.566, 0.0], [0.0, 0.0, 31.9]], "fractional_positions": {"O": "0.3989 0.4646 0.7800; 0.8314 0.9969 0.7783; 0.0915 0.1666 0.7668; 0.8137 0.5464 0.7651; 0.4911 0.1661 0.7305; 0.0481 0.6958 0.7254; 0.4339 0.8049 0.7202; 0.7803 0.2587 0.6967; 0.1452 0.3594 0.6837; 0.7116 0.8790 0.6759; 0.3888 0.5259 0.6594; 0.1139 0.9078 0.6549; 0.7938 0.5519 0.6351; 0.3523 0.0740 0.6298; 0.7234 0.1836 0.6179; 0.0864 0.6154 0.5949; 0.4480 0.7303 0.5840; 0.0099 0.2516 0.5784; 0.6905 0.8994 0.5621; 0.4149 0.2766 0.5523; 0.0960 0.9241 0.5356; 0.6570 0.4447 0.5297; 0.0152 0.5643 0.5178; 0.3927 0.9796 0.4965; 0.7517 0.0988 0.4845; 0.3125 0.6211 0.4786; 0.9933 0.2687 0.4631; 0.7168 0.6446 0.4514; 0.3993 0.2926 0.4365; 0.9592 0.8141 0.4303; 0.3179 0.9363 0.4184; 0.6942 0.3483 0.3967; 0.0580 0.4652 0.3853; 0.6146 0.9917 0.3792; 0.2997 0.6360 0.3647; 0.0210 0.0148 0.3520; 0.7074 0.6620 0.3371; 0.2625 0.1851 0.3303; 0.6220 0.2956 0.3182; 0.0090 0.7128 0.2982; 0.3624 0.8405 0.2873; 0.9169 0.3646 0.2812; 0.5929 0.0089 0.2560; 0.3249 0.3721 0.2489; 0.0264 0.0387 0.2368; 0.5605 0.5496 0.2338; 0.9391 0.6812 0.2200", "Zr": "0.7214 0.2955 0.7594; 0.1741 0.3897 0.7512; 0.7116 0.8386 0.7418; 0.5079 0.2181 0.6666; 0.0355 0.6638 0.6578; 0.4666 0.7677 0.6565; 0.9919 0.2161 0.6456; 0.8080 0.5903 0.5678; 0.3362 0.0353 0.5596; 0.7707 0.1380 0.5543; 0.2955 0.5865 0.5459; 0.1139 0.9586 0.4679; 0.6385 0.4053 0.4600; 0.0724 0.5078 0.4552; 0.5971 0.9548 0.4466; 0.4161 0.3272 0.3693; 0.9418 0.7759 0.3608; 0.3815 0.8713 0.3547; 0.8993 0.3276 0.3475; 0.2398 0.1438 0.2650; 0.7296 0.6943 0.2647; 0.6804 0.2519 0.2563; 0.1936 0.6957 0.2478", "Mg": "0.1605 0.8769 0.7541"}}, "notes_on_the_results": {"doubts": ["With the dopants in the second layer, the O vacancy has ended at or partly at the top face, so the values there include its own segregation."]}, "run_times": ["a crystal's r²SCAN+rVV10 relaxation in VASP, with steps from PET-MAD (12 atoms): 274 s on 16 vCPUs (AMD EPYC).", "a search of the faces with the learned potential PET-MAD, 2 runs (72 atoms): 107 to 313 s each on 16 vCPUs (Intel Xeon).", "a film's r²SCAN+rVV10 relaxation in VASP, with steps from PET-MAD, 11 runs (71 to 72 atoms): 894 to 2,848 s each on 16 vCPUs (AMD EPYC, Intel Xeon).", "a search of the dopants' sites with the learned potential PET-MAD, 12 runs (71 atoms): 145 to 445 s each on 32 vCPUs (AMD EPYC, Intel Xeon).", "a search of the dopants' sites with the learned potential PET-MAD, 4 runs (71 atoms): 32 to 106 s each on 8 vCPUs (AMD EPYC, Intel Xeon).", "a film's single points in VASP, in r²SCAN+rVV10, r²SCAN, PBEsol and the LDA, with Bader's charges by critic2, 4 runs (71 to 72 atoms): 1,437 to 2,189 s each on 16 vCPUs (AMD EPYC, Intel Xeon).", "a film's one-shot HSE06 single point in VASP, after one in r²SCAN+rVV10, 4 runs (71 to 72 atoms): 1,079 to 2,153 s each on 32 vCPUs (AMD EPYC, Intel Xeon).", "a crystal's single points in VASP, in r²SCAN+rVV10, r²SCAN, PBEsol and the LDA, with Bader's charges by critic2, 2 runs (2 to 12 atoms): 78 to 253 s each on 8 vCPUs (AMD EPYC).", "a crystal's one-shot HSE06 single point in VASP, after one in r²SCAN+rVV10, 3 runs (2 to 12 atoms): 25 to 276 s each on 8 vCPUs (AMD EPYC).", "a crystal's r²SCAN+rVV10 relaxation in VASP, with steps from PET-MAD (2 atoms): 70 s on 8 vCPUs (AMD EPYC).", "a crystal's single points in VASP, in r²SCAN+rVV10, r²SCAN, PBEsol and the LDA, with Bader's charges by critic2 (12 atoms): 179 s on 16 vCPUs (AMD EPYC)."]}